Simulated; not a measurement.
{"formula": "In2BP3O12", "space_group": "P6_3/m", "property": "relaxed structure and ground state", "method": {"name": "PBEsol", "program": "dft", "in_general": "The crystal is relaxed with density functional theory in a plane-wave PAW code, using PBEsol, a GGA functional, with spin. DFT starts from a learned potential's guess (PET-MAD or PET-OMat) where that lies near the starting structure, and from the starting structure too where the guess goes far. A few collinear magnetic orders are tried wherever a moment survives, and the relaxation keeps the starting symmetry unless such an order lowers it. All this is at 0 K, for perfectly ordered crystals, without zero-point energy, spin–orbit coupling, a Hubbard U or long-range dispersion forces."}, "structure": {"cell": {"a": 8.225, "c": 7.806}, "sites": [["In", "4f", "1/3", "2/3", 0.0442], ["B", "2a", 0, 0, 0.25], ["P", "6h", 0.3506, 0.0416, 0.25], ["O", "6h", 0.0617, 0.1881, 0.25], ["O", "6h", 0.125, 0.5145, 0.25], ["O", "12i", 0.1537, 0.7349, 0.5854]], "relaxed_in": "PBEsol", "starting_structure": "a measured one from the Crystallography Open Database", "before_relaxation": {"space_group": "P6_3/m", "cell": {"a": 8.17, "c": 7.737}, "sites": [["In", "4f", "1/3", "2/3", 0.0442], ["B", "2a", 0, 0, 0.25], ["P", "6h", 0.3506, 0.0417, 0.25], ["O", "6h", 0.0611, 0.188, 0.25], ["O", "6h", 0.1251, 0.5137, 0.25], ["O", "12i", 0.1539, 0.7338, 0.5866]]}}, "values": {"volume_Å3_per_atom": 12.7, "density_g_per_cm3": 3.82, "formation_energy_eV_per_atom": -2.168, "band_gap_eV": 4.07, "least_direct_gap_eV": 4.07, "magnetic_order": "none"}, "measured": ["Measured at an unlisted temperature: a = 8.170 Å and c = 7.737 Å (Zhang et al., Journal of Solid State Chemistry, 2010; COD 1563587). The relaxed volume is 2.2% larger. In the measured cell, the relaxed fractional coordinates put every atom within 0.02 Å of its measured place."], "notes_on_the_results": {"notes": ["Relaxed In₂BP₃O₁₂: space group P6_3/m, 36 atoms in the primitive cell, 12.70 Å³ per atom, 3.82 g/cm³", "Neighbours: In has 6 O (3 at 2.09 and 3 at 2.22 Å) [InO₆ octahedron, angles 73 to 98°]. B has 3 O at 1.37 Å. P has 4 O (2 at 1.52, 1 at 1.56 and 1 at 1.60 Å). O1 has 1 B at 1.37 Å and 1 P at 1.60 Å (B–O–P 134°). O2 has 1 P at 1.56 Å and 2 In at 2.22 Å. O3 has 1 P at 1.52 Å and 1 In at 2.09 Å (P–O–In 141°). The shortest In–In distance is 3.21 Å.", "Formation energy: −2.168 eV per atom, from tetragonal In (space group I4/mmm), α-rhombohedral B (space group R-3m), black P (space group Cmce; measured enthalpies usually start from red P or else from white P, which lies higher) and O₂ molecules.", "Magnetism: no moments survive from a start with parallel spins.", "Band gap (PBEsol): 4.07 eV, direct, at Γ."]}, "run_times": {"this_calculation": ["The learned potential PET-MAD, first guess at the structure, which DFT may not use (36 atoms): 11 s on 4 vCPUs (AMD EPYC).", "PBEsol single point, 2 runs (36 atoms): 10 s (5×5×5 k-mesh) and 12 s (3×3×3 k-mesh, spin-polarised) on 4 vCPUs (AMD EPYC).", "PBEsol relaxation (36 atoms, 3×3×3 k-mesh, 5 steps): 7 s on 16 vCPUs (AMD EPYC).", "PBEsol single point with band energies (36 atoms, 3×3×3 k-mesh, bands at 48 k-points): 25 s on 16 vCPUs (Intel Xeon).", "PBEsol single point with band energies (36 atoms, 3×3×3 k-mesh, bands at 3 k-points): 6 s on 4 vCPUs (AMD EPYC).", "Together these used 11 vCPU-minutes."]}}